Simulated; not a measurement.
{"formula": "SnMo5O8", "space_group": "P2_1/c", "property": "electric field gradients and quadrupole couplings", "method": {"name": "r²SCAN+U (U = 2.7 eV on Mo)", "program": "our DFT code", "known_error": "In our tests on 74 crystals, none a known magnet or with a U, 83 quadrupole couplings lay typically 10% from the measured ones, but small ones can be far off, and in four salts with nearly degenerate d orbitals Fe's Mössbauer splittings were mostly 1.6 to 3 times too large."}, "notes": ["The gradients are for atoms at rest. Vzz is the tensor's principal value of largest size. A coupling is the size of eQVzz/h, for the isotope's tabulated quadrupole moment Q (Stone, IAEA, INDC(NDS)-0833, 2021). A site's number counts its element's sites in the structure's order.", "Spin–orbit coupling is left out, which can move the gradients at and beside Sn. In our tests it moved some heavy elements' by next to nothing, and Bi's in Bi₂Se₃ by over half.", "The gradients are those of the magnetic state, whose order, uneven filling of the orbitals or slight distortion can give a site a gradient or an asymmetry that the structure's symmetry forbids. Where it makes a site's atoms differ, the largest is given. An NQR line leaves out the hyperfine field of that order, which would split it.", "The remaining notes are on the crystal's structure and ground state.", "In r²SCAN+U, our DFT code puts Mo₂O₃, of which our lists have no measured sample, 0.2 eV per Mo below a mixture of Mo and MoO₂, with the metal at its fitted energy. VASP, whose U acts on other orbitals, puts it 0.1 eV above. So the energy of a reaction in which trivalent Mo changes its valence is unsure by a few tenths of an eV per Mo, which can bear on the energy above the hull.", "The gap in r²SCAN+U may be too narrow, but a U on Mo or W can also open a gap in a crystal that is really a metal.", "r²SCAN+U can choose the wrong magnetic order, or give one to a crystal that really has none."], "caution": "Some of these results are doubtful; see the notes after them.", "values": {"sites": {"Sn": {"Vzz_1e21_V_per_m2": -21.5, "asymmetry": 0.23}, "Mo1": {"Vzz_1e21_V_per_m2": 8.33, "asymmetry": 0.31, "isotope": "95Mo", "quadrupole_coupling_size_MHz": 4.43, "highest_NQR_line_MHz": 1.3}, "Mo2": {"Vzz_1e21_V_per_m2": -4.76, "asymmetry": 0.38, "isotope": "95Mo", "quadrupole_coupling_size_MHz": 2.53, "highest_NQR_line_MHz": 0.739}, "Mo3": {"Vzz_1e21_V_per_m2": -7.41, "asymmetry": 0.16, "isotope": "95Mo", "quadrupole_coupling_size_MHz": 3.94, "highest_NQR_line_MHz": 1.18}, "Mo4": {"Vzz_1e21_V_per_m2": -6.09, "asymmetry": 0.87, "isotope": "95Mo", "quadrupole_coupling_size_MHz": 3.24, "highest_NQR_line_MHz": 0.875}, "Mo5": {"Vzz_1e21_V_per_m2": 5.95, "asymmetry": 0.8, "isotope": "95Mo", "quadrupole_coupling_size_MHz": 3.16, "highest_NQR_line_MHz": 0.865}, "O1": {"Vzz_1e21_V_per_m2": -3.44, "asymmetry": 0.22, "Vzz_axis": "at 63° to its shortest bond (to Mo)", "isotope": "17O", "quadrupole_coupling_size_MHz": 2.13, "highest_NQR_line_MHz": 0.633}, "O2": {"Vzz_1e21_V_per_m2": 5.02, "asymmetry": 0.95, "Vzz_axis": "towards a neighbouring Mo", "isotope": "17O", "quadrupole_coupling_size_MHz": 3.11, "highest_NQR_line_MHz": 0.828}, "O3": {"Vzz_1e21_V_per_m2": 2.61, "asymmetry": 0.39, "Vzz_axis": "towards a neighbouring Mo", "isotope": "17O", "quadrupole_coupling_size_MHz": 1.62, "highest_NQR_line_MHz": 0.472}, "O4": {"Vzz_1e21_V_per_m2": 2.95, "asymmetry": 0.8, "Vzz_axis": "towards a neighbouring Mo", "isotope": "17O", "quadrupole_coupling_size_MHz": 1.83, "highest_NQR_line_MHz": 0.499}, "O5": {"Vzz_1e21_V_per_m2": -5.23, "asymmetry": 0.72, "Vzz_axis": "at 84° to its shortest bond (to Mo)", "isotope": "17O", "quadrupole_coupling_size_MHz": 3.24, "highest_NQR_line_MHz": 0.897}, "O6": {"Vzz_1e21_V_per_m2": -6.59, "asymmetry": 0.61, "Vzz_axis": "at 82° to its shortest bond (to Mo)", "isotope": "17O", "quadrupole_coupling_size_MHz": 4.08, "highest_NQR_line_MHz": 1.15}, "O7": {"Vzz_1e21_V_per_m2": -2.56, "asymmetry": 0.14, "Vzz_axis": "at 68° to its shortest bond (to Mo)", "isotope": "17O", "quadrupole_coupling_size_MHz": 1.59, "highest_NQR_line_MHz": 0.474}, "O8": {"Vzz_1e21_V_per_m2": -2.66, "asymmetry": 0.42, "Vzz_axis": "at 57° to its shortest bond (to Mo)", "isotope": "17O", "quadrupole_coupling_size_MHz": 1.64, "highest_NQR_line_MHz": 0.477}}}, "structure": {"cell": {"a": 8.017, "b": 9.545, "c": 10.185, "beta": 109.49}, "sites": [["Sn", "4e", 0.1997, 0.0449, 0.4748], ["Mo", "4e", 0.1213, 0.6266, 0.4791], ["Mo", "4e", 0.0973, 0.1226, 0.8074], ["Mo", "4e", 0.2984, 0.6403, 0.2816], ["Mo", "4e", 0.3056, 0.1212, 0.122], ["Mo", "4e", 0.511, 0.6265, 0.588], ["O", "4e", 0.096, 0.5086, 0.1419], ["O", "4e", 0.1016, 0.7355, 0.818], ["O", "4e", 0.0913, 0.2365, 0.983], ["O", "4e", 0.0937, 0.0011, 0.1444], ["O", "4e", 0.2965, 0.2447, 0.7774], ["O", "4e", 0.3128, 0.754, 0.1175], ["O", "4e", 0.4889, -0.0068, 0.7517], ["O", "4e", 0.4923, 0.2532, 0.5807]], "relaxed_in": "r²SCAN+U (U = 2.7 eV on Mo)", "starting_structure": "a calculated one from the Open Quantum Materials Database"}, "ground_state": {"method": "r²SCAN+U", "program": "our DFT code", "energy_above_hull_meV_per_atom": 259, "magnetic_order": "antiferromagnetic", "kind_of_order_is_decided_in_this_method": false}, "notes_on_the_results": {"notes": ["By Löwdin's projections, O2's p orbital along the axis of Vzz holds 1.57 electrons, and the two across it 1.70 each on average; O5's p orbital along the axis of Vzz holds 1.74 electrons, and the two across it 1.62 each on average; O6's p orbital along the axis of Vzz holds 1.76 electrons, and the two across it 1.60 each on average. These counts move charge from anions to cations, so they compare only between sites with like neighbours, and to about 0.03 electron. In our tests an imbalance of under 0.2 electron followed the gradient poorly.", "Where the asymmetry is near 1, Vzz's sign and axis say little.", "The remaining notes are on the crystal's structure and ground state.", "Started from a learned potential's guess instead, DFT relaxes the crystal into another form, with space group P2_1/c and 13.43 Å³ per atom, which is 26 meV per atom lower, and which the energy above the hull doesn't count.", "The magnetic order is undecided, since a last start reached a state below the one that is given, and no other orders were tried there.", "Relaxed from the opposed order's symmetrised structure and larger moments, the crystal reaches a state with opposed spins that lies 26 meV per Mo below the state that is given, with a gap of about 0.9 eV. That shifts atoms by up to 0.27 Å, and the gain includes any tilts or other moves that come with it. So it would distort, and the values are the undistorted crystal's.", "The electrons with a U may settle in several states, and this is the lowest that a search found in this cell.", "A U works against bonds between atoms of Mo or W, and favours moments in their place. In this crystal, atoms of Mo or W have moments, and their polyhedra share edges or faces. Not all such neighbours really bond. But if these do, their moments, their couplings and the gap may be false, and a form with shorter bonds may be more stable. An oxide may also seem much more stable than it is: of 36 with such moments, the U lowered the energy above the hull in 28, and by over 100 meV per atom in 11."]}, "run_times": {"this_property": ["Our DFT code, r²SCAN+U single point with electric field gradients (56 atoms, 48 k-points, spin-polarised): 6.0 min on 16 vCPUs (Intel Xeon).", "Our DFT code, r²SCAN+U single point (56 atoms, 48 k-points, spin-polarised): 5.1 min on 16 vCPUs (AMD EPYC).", "Together these used 3.0 vCPU-hours."]}}